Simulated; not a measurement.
{"formula": "Ca12Ni6In", "space_group": "Im-3", "property": "plasma frequency and Fermi velocity", "method": {"name": "r²SCAN", "program": "The DFT code and BoltzTraP2 26.3.1", "known_error": "In our tests on 28 metals, its plasma frequencies missed the measured ones by 13% in the median and were mostly too high, most of all in the magnets Fe and FeSn, at 1.7 and 2.6 times the measured."}, "notes": ["BoltzTraP2 interpolated the bands from 76 irreducible k-points. The sums over the Fermi surface are at 300 K, without spin–orbit coupling. The plasma frequency is Drude's, unscreened. All electrons are taken to have one mean free path λ, which isn't calculated. Correlations that make electrons heavier are left out.", "These are the figures of the magnetic order that is given, and can change much with that order.", "The remaining notes are on the crystal's structure and ground state.", "r²SCAN can give a metal moments that are too large, or that the real one lacks, and can choose the wrong order."], "values": {"plasma_frequency_eV": 2.34, "rms_fermi_velocity_1e5_m_per_s": 3.52, "resistivity_times_mean_free_path_1e-16_ohm_m2": 32.4, "spin_polarisation_of_current_percent": -44}, "structure": {"cell": {"a": 10.088}, "sites": [["Ca", "24g", 0, 0.1841, 0.3066], ["Ni", "12e", 0.1108, 0, 0.5], ["In", "2a", 0, 0, 0]], "relaxed_in": "r²SCAN", "starting_structure": "a calculated one from the Alexandria database"}, "ground_state": {"method": "r²SCAN", "program": "dft", "energy_above_hull_meV_per_atom": 78, "magnetic_order": "ferromagnetic"}, "notes_on_the_results": {"notes": ["The mean plasma frequency is 1.24 eV for the majority spin and 1.99 eV for the minority spin, which add in squares. In these sums the two spins have 0.17 and 0.29 states per eV and atom, with root-mean-square velocities of 3.07 and 3.75 × 10⁵ m/s. With one relaxation time, the current's spin polarisation is 44%, in favour of the minority spin."]}, "run_times": {"this_property": ["r²SCAN single point with band energies, 5 runs (19 atoms, 6×6×6 k-mesh, spin-polarised): from 30 s (bands at 35 k-points) to 2.8 min (bands at 320 k-points) on 16 vCPUs (Intel Xeon), summing to 7.3 min.", "BoltzTraP2, band interpolation and Boltzmann transport, 3 runs (19 atoms, 17 bands): from 3 s (18 irreducible k-points) to 5 s (35 irreducible k-points) on 4 vCPUs (Intel Xeon), summing to 11 s.", "Together these used 1.9 vCPU-hours."]}}